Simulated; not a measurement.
{"formula": "TlBa2BiO6", "space_group": "C2/m", "property": "relaxed structure and formation energy", "method": {"name": "r²SCAN", "program": "dft", "known_error": "On oxides and halides in our tests, it missed measured formation enthalpies by 0.07 eV per atom and volumes by 1% on average. Its competing phases and elements may have used any of our builds. Put on one zero, their energies agreed within 0.13 meV per atom in nine of ten, but about one magnetic run in fifty ended in another state."}, "notes": ["A learned potential took the relaxation's first steps, and DFT finished it. No distortion of lower symmetry was looked for, except any that an order of spins or orbitals brings, so the crystal may be unstable against one.", "The values with spin–orbit coupling rest on a further run, with no atom moved. All the others leave it out. In our tests on four compounds of Pb, formation energies lay 0.12 eV per atom below measured enthalpies on average without the coupling, and 0.03 below with it.", "The hull is built from a list of measured and predicted phases of these elements, in the same method. Most of those were relaxed by a learned potential and then loosely by DFT, which in a few left the potential's cell as it was.", "Without spin–orbit coupling, which lowers free atoms of Tl, Pb, Bi and Po, the cohesive energy is too high.", "A label such as O1 counts that element's sites, in the structure's order."], "caution": "Some of these results are doubtful; see the notes after them.", "structure": {"cell": {"a": 10.481, "b": 6.056, "c": 6.142, "beta": 125.51}, "sites": [["Tl", "2a", 0, 0, 0], ["Ba", "4i", 0.2495, 0, 0.7449], ["Bi", "2d", 0, 0.5, 0.5], ["O", "4i", 0.2573, 0, 0.1905], ["O", "8j", 0.037, 0.2568, 0.2971]], "relaxed_in": "r²SCAN", "before_relaxation": {"source": "a calculated one, made by putting other elements into a structure from the Materials Project or the Crystallography Open Database and relaxing it with the learned potential PET-OMat", "space_group": "C2/m", "cell": {"a": 10.656, "b": 6.155, "c": 6.206, "beta": 125.25}, "sites": [["Tl", "2a", 0, 0, 0], ["Ba", "4i", 0.2492, 0, 0.7413], ["Bi", "2d", 0, 0.5, 0.5], ["O", "4i", 0.2578, 0, 0.1856], ["O", "8j", 0.0415, 0.2556, 0.3001]]}}, "values": {"formation_energy_eV_per_atom": -1.86, "energy_above_hull_meV_per_atom": 0, "cohesive_energy_eV_per_atom": 4.41, "band_gap_eV": 0.28, "gap_is_direct": true, "least_direct_gap_eV": 0.28, "density_g_per_cm3": 8.2, "volume_Å3_per_atom": 15.87, "magnetic_order": "none", "formation_energy_with_spin_orbit_eV_per_atom": -1.804, "band_gap_with_spin_orbit_eV": 0.26, "least_direct_gap_with_spin_orbit_eV": 0.26, "dimensions_of_bonding": 3, "is_polar": false, "nearest_neighbours_Å": {"Bi–O": 2.11, "Tl–O": 2.23, "Ba–O": 2.69}, "neighbours": {"Tl": "6 O (2 at 2.23 and 4 at 2.25 Å) [TlO₆ octahedron]", "Ba": "11 O at 2.69 to 3.30 Å [1 more O at 3.45 Å]", "Bi": "6 O at 2.11 Å [BiO₆ octahedron]", "O1": "1 Bi at 2.11 Å, 1 Tl at 2.23 Å (Bi–O–Tl 158°) and 3 Ba (1 at 2.69 and 2 at 3.06 Å)", "O2": "1 Bi at 2.11 Å, 1 Tl at 2.25 Å (Bi–O–Tl 163°) and 4 Ba (2 at 2.80 to 2.81 and 2 at 3.26 to 3.30 Å)"}, "shortest_distances_of_other_pairs_Å": {"Ba–Bi": 3.7, "Tl–Ba": 3.71}, "lowest_mixture_of_other_formulas": [{"formula": "TlBa4Bi3O12", "space_group": "C2/m", "share_of_atoms": 0.667, "formation_energy_eV_per_atom": -1.937, "structure_is_by_analogy": true}, {"formula": "Tl2BaO4", "space_group": "Pnma", "share_of_atoms": 0.233, "formation_energy_eV_per_atom": -1.443, "structure_is_from": "the Materials Project"}, {"formula": "BaO2", "space_group": "I4/mmm", "share_of_atoms": 0.1, "formation_energy_eV_per_atom": -2.087, "structure_is_from": "the Materials Project"}], "energy_above_that_mixture_meV_per_atom": -24}, "notes_on_the_results": {"notes": ["With a gap as narrow as this crystal's, r²SCAN can put the wrong valley lowest, as it does in Ge.", "Through its 6 O, Tl shares faces with 6 Ba, edges with 2 Ba, and corners with 6 Bi. Through its 11 O, Ba shares faces with 3 Tl, 4 Ba and 3 Bi, edges with 1 Tl, 2 Ba and 1 Bi, and corners with 10 Ba. Through its 6 O, Bi shares faces with 6 Ba, edges with 2 Ba, and corners with 6 Tl.", "The formation energy is relative to hcp Tl, bcc Ba, rhombohedral Bi and O₂ molecules.", "Another structure of this formula, one from OQMD in space group P-1, is level with the crystal, and has nearly the same volume.", "No moments survive from a start with parallel spins.", "The band gap is direct, at Γ.", "Spin–orbit coupling changes the gap by at most a third, and on average narrows the direct gaps by under a third of the least one, so the bands are taken not to be inverted by it.", "In r²SCAN, a gap as narrow as this crystal's is often half the real one, or less."]}, "run_times": {"relaxation_and_ground_state": ["The learned potential PET-MAD, first guess at the structure, which DFT may not use (10 atoms): 11 s on 4 vCPUs (AMD EPYC).", "r²SCAN single point, 5 runs (10 atoms): from 4 s (4×4×4 k-mesh, light settings) to 14 s (4×4×4 k-mesh, spin-polarised, light settings) on 4 vCPUs, summing to 41 s.", "r²SCAN relaxation (10 atoms, 5×5×5 k-mesh, 5 steps): 11 s on 4 vCPUs (Intel Xeon 6975P-C).", "r²SCAN single point with band energies, 2 runs (10 atoms, 5×5×5 k-mesh): 6 s (bands at 5 k-points) and 28 s (bands at 239 k-points) on 4 vCPUs (Intel Xeon 6975P-C).", "r²SCAN+SOC single point with band energies, 2 runs (10 atoms, 4×4×4 k-mesh): 20 s (with a search for the band edges over many further k-points) and 29 s (bands at 11 k-points) on 4 vCPUs (Intel Xeon).", "Together these used 9.7 vCPU-minutes."]}}